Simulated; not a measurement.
{"formula": "Al2Np2O5", "space_group": "P4/mmm", "property": "Bader charges", "method": {"name": "r²SCAN+U (U = 1 eV on Np), with Bader's analysis of the density", "program": "our DFT code", "known_error": "In our tests on over 100 crystals, our DFT code's and VASP's mean charges of an element differed by 0.01 e in the median, and by about 0.3 e at most, in perchlorates, where our DFT code's match a calculation with all the electrons."}, "notes": ["Sites are numbered by element in the order of the structure's list, and are given only where an element's atoms differ by 0.05 e or more.", "A Bader charge is not an oxidation state: in a salt it's usually smaller, and in an alloy it also counts how the atoms share the space.", "Our own script averages the atoms' charges, and gives any maximum of the density on a bond between two like atoms of a non-metal or metalloid to those atoms.", "The values leave out spin–orbit coupling.", "The remaining notes are on the crystal's structure and ground state.", "The ground state's moments on neptunium are the spins alone, without the orbital moments that spin–orbit coupling brings. The real moments on neptunium, and their order, may be quite different, or they may vanish.", "r²SCAN+U can choose the wrong magnetic order, or give one to a crystal that really has none."], "caution": "The crystal's structure or ground state is in some doubt; see the notes after the results.", "structure": {"cell": {"a": 3.751, "c": 7.38}, "sites": [["Al", "2g", 0, 0, 0.2562], ["Np", "1c", 0.5, 0.5, 0], ["Np", "1d", 0.5, 0.5, 0.5], ["O", "1a", 0, 0, 0], ["O", "4i", 0, 0.5, 0.2526]], "relaxed_in": "r²SCAN+U (U = 1 eV on Np)", "starting_structure": "a calculated one from the Open Quantum Materials Database"}, "values": {"mean_charges_e": {"Al": 2.1, "Np": 1.93, "O": -1.61}, "charges_of_unlike_sites_e": {"Np1": 2.14, "Np2": 1.73}, "mean_basin_volumes_Å3": {"Al": 6.2, "Np": 17.8, "O": 11.2}}, "ground_state": {"method": "r²SCAN+U", "program": "our DFT code", "energy_above_hull_meV_per_atom": 98, "magnetic_order": "antiferromagnetic"}, "notes_on_the_results": {"notes": ["The remaining notes are on the crystal's structure and ground state.", "The lowest calculated mixture of competing phases rests on the fitted energy of Np, with which that metal's compounds can be off by 1 eV for each of its atoms. Alloys and other metal-rich compounds of Np are left out in r²SCAN+U, and one of them might lower the mixture.", "An order of the f orbitals strains the crystal by up to 0.3% and shifts atoms by up to 0.02 Å, which is averaged out in the structure that is given."]}, "run_times": {"this_property": ["Our DFT code, r²SCAN+U single point with Bader charges (18 atoms, 192 k-points, spin-polarised): 43 s on 16 vCPUs (Intel Xeon)."]}}